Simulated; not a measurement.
{"material": "Ni(111) on SrHfO₃(001) (orthorhombic perovskite structure)", "family": "metal films on oxides and halides", "design": {"metal": "Ni(111)", "substrate": "SrHfO3(001)"}, "interface": "Ni(111) on SrHfO₃(001) (orthorhombic perovskite structure)", "metal_structure": "fcc", "model": "A clean film on a clean face, at 0 K. It is strained to a common cell with at least six of its atoms to a layer, and never to a smaller one or a multiple of that, even where the two lattices match, so it usually meets the face at many different sites. The work of adhesion is the work to part them, or twice the metal's surface energy if that is less. The contact angle follows from it by the Young–Dupré equation.", "method": "r²SCAN+rVV10 with PAW at 450 eV, in the DFT code. The learned potential PET-MAD searched for the face's reconstruction and the film's placing, and DFT relaxed the lowest that it found, with the ceramic's lower half held and the film's outer layers rigid. There is no dipole correction. Each material's crystal and surface energy, and an insulator's band edges, were calculated once beforehand, and aren't among this design's timed runs.", "check_against_measurements": {"summary": "The work of adhesion was compared with published wetting, mostly read at second hand (Harding 1970, Ogino 1973, Li 1992, Gladkikh 2015, and others). Nearly all is of liquid drops, whose works were divided by 0.78, the median ratio of the liquids' measured tensions to the calculated surface energies. On 46 pairs, changes were 0.73 J/m² off, against 0.84 for predicting none, but changes of substrate alone were no better than predicting none, and Fe, Co and Ni on silica came out about 1 J/m² too low. So the least change is supported only for a change of metal. A single contact angle, fitted to all pairs, does better, at 0.60. Pairs that reacted in the laboratory were left out, though some are allowed here, such as Ti on MgO. The angle was not scored, and the height and the barrier are unchecked. Three pairs that were found later, on Y₂O₃ and BaTiO₃, were missed by 0.4 to 0.6 J/m², and leave those figures nearly as they are. Only 16 of the listed crystals were compared, so the rest are unchecked, as are films of Sb, Bi and compounds.", "properties": {"work of adhesion": {"bar": "missed, with an error in a change of 0.73 J/m² where at most 0.45 was allowed, and 73% of signs right where 80% were needed", "least_change_taken_as_resolved": "0.8 J/m²"}}, "failed": {"a work of adhesion's change between two substrates": "an error in a change of 0.68 J/m², against a bar of 0.45 and 0.60 for predicting no change"}}, "known_limit": "The work to part is the strained film's, while the metal's surface energy is the unstrained one. The contact angle, the cap on the work of adhesion and any interface energy therefore mix the two, and may be biased where the strain changes the film's area by over 5%, as it does in this cell. The size of that bias wasn't calculated.", "warnings": ["The pair was screened for reactions by a potential with no spin, which can miss this metal's."], "work_of_adhesion_J_per_m2": 1.55, "work_to_part_J_per_m2": 1.55, "work_to_part_before_sides_relax_J_per_m2": 2.18, "work_to_part_by_PET_MAD_J_per_m2": 1.2, "given_back_as_sides_relax_J_per_m2": {"film": 0.24, "ceramic": 0.39}, "contact_angle_degrees": 112, "metal_surface_energy_J_per_m2": 2.47, "ceramic_surface_energy_mean_of_both_faces_J_per_m2": 1.63, "first_layer_above_highest_ceramic_atom_angstrom": 1.74, "first_layer_to_nearest_ceramic_atom": {"Ni–O": {"least_angstrom": 1.86, "mean_angstrom": 2.71, "film_atoms": 20, "film_atoms_near_the_least": 7, "near_means_within_angstrom": 0.35}, "Ni–Sr": {"least_angstrom": 3.0, "mean_angstrom": 3.55, "film_atoms": 20, "film_atoms_near_the_least": 8, "near_means_within_angstrom": 0.35}, "Ni–Hf": {"least_angstrom": 2.87, "mean_angstrom": 3.54, "film_atoms": 20, "film_atoms_near_the_least": 5, "near_means_within_angstrom": 0.35}}, "in_the_top_angstrom_of_a_cell_of_the_bare_face": "4 O, 2 Sr and 2 Hf", "area_angstrom2": 94.1, "film_principal_strains": [-0.0414, -0.0566], "angle_as_laid_between_film_shortest_in_plane_bond_and_face_shortest_repeat_degrees": 0.0, "k_mesh": [3, 2, 1], "electron_barrier_with_HSE06_edges_eV": 2.28, "ceramic_HSE06_gap_on_its_mesh_eV": 5.88, "barrier_range_over_the_middle_atoms_eV": 0.38, "barrier_definition": "The bulk's HSE06 conduction edge, lined up on the electrostatic potential at the slab's middle atoms, less the slab's r²SCAN+rVV10 Fermi level. The range is the span of those atoms' line-ups. That span is between single sites of a thin, relaxed slab, and isn't the mean's error. In 173 test designs the innermost atoms alone moved the mean by at most about 0.25 eV.", "bulk_HSE06_and_r2SCAN_edges_seconds_on_16_CPUs": 79, "crystals": ["SrHfO₃ is indexed in Pnma, with a = 5.781 Å, b = 8.139 Å, c = 5.754 Å, as DFT relaxed it. It started from the Materials Project's entry mp-3378, which PET-MAD relaxed first."], "structure_relaxed_by_PET_MAD": {"cell_angstrom": [[0.0, 8.139, 0.0], [-11.562, 0.0, 0.0], [0.0, 0.0, 29.482]], "elements": ["O", "O", "O", "O", "O", "O", "Sr", "Sr", "Hf", "Hf", "Hf", "Hf", "Sr", "Sr", "O", "O", "O", "O", "O", "O", "O", "O", "O", "O", "O", "O", "Sr", "Sr", "Hf", "Hf", "Hf", "Hf", "Sr", "Sr", "O", "O", "O", "O", "O", "O", "O", "O", "O", "O", "O", "O", "Sr", "Sr", "Hf", "Hf", "Hf", "Hf", "Sr", "Sr", "O", "O", "O", "O", "O", "O", "O", "O", "O", "O", "O", "O", "Sr", "Sr", "Hf", "Hf", "Hf", "Hf", "Sr", "Sr", "O", "O", "O", "O", "O", "O", "Ni", "Ni", "Ni", "Ni", "Ni", "Ni", "Ni", "Ni", "Ni", "Ni", "Ni", "Ni", "Ni", "Ni", "Ni", "Ni", "Ni", "Ni", "Ni", "Ni", "Ni", "Ni", "Ni", "Ni", "Ni", "Ni", "Ni", "Ni", "Ni", "Ni", "Ni", "Ni", "Ni", "Ni", "Ni", "Ni", "Ni", "Ni", "Ni", "Ni", "Ni", "Ni", "Ni", "Ni", "Ni", "Ni", "Ni", "Ni", "Ni", "Ni", "Ni", "Ni", "Ni", "Ni", "Ni", "Ni", "Ni", "Ni", "Ni", "Ni", "Ni", "Ni", "Ni", "Ni", "Ni", "Ni", "Ni", "Ni", "Ni", "Ni", "Ni", "Ni", "Ni", "Ni", "Ni", "Ni", "Ni", "Ni", "Ni", "Ni"], "positions_angstrom": [[-1.899, 8.093, 5.5], [-7.68, 8.093, 5.5], [-1.899, 4.115, 5.5], [-7.68, 4.115, 5.5], [-11.361, 2.034, 6.038], [-5.58, 2.034, 6.038], [-3.05, 6.104, 6.349], [-8.831, 6.104, 6.349], [-6.023, 0.048, 6.476], [-0.242, 0.048, 6.476], [-6.023, 4.021, 6.476], [-0.242, 4.021, 6.476], [-3.032, 2.035, 6.189], [-8.813, 2.035, 6.189], [-5.636, 6.104, 6.472], [-11.417, 6.104, 6.472], [-4.126, 3.899, 7.608], [-9.907, 3.899, 7.608], [-4.126, 0.17, 7.608], [-9.907, 0.17, 7.608], [-1.138, 0.25, 8.194], [-6.919, 0.25, 8.194], [-1.138, 3.819, 8.194], [-6.919, 3.819, 8.194], [-2.735, 6.104, 8.876], [-8.516, 6.104, 8.876], [-5.62, 2.034, 9.342], [-11.401, 2.034, 9.342], [-2.946, 8.123, 9.261], [-8.727, 8.123, 9.261], [-2.946, 4.086, 9.261], [-8.727, 4.086, 9.261], [-0.151, 6.104, 9.324], [-5.932, 6.104, 9.324], [-2.991, 2.035, 9.632], [-8.772, 2.035, 9.632], [-4.524, 4.371, 10.546], [-10.305, 4.371, 10.546], [-4.524, 7.838, 10.546], [-10.305, 7.838, 10.546], [-1.64, 7.853, 10.957], [-7.433, 7.896, 10.954], [-1.641, 4.353, 10.958], [-7.434, 4.311, 10.956], [-0.092, 2.035, 11.886], [-5.83, 2.035, 11.899], [-3.038, 6.105, 12.211], [-8.777, 6.104, 12.149], [-5.799, 8.12, 12.196], [-0.037, 8.115, 12.182], [-5.799, 4.09, 12.197], [-0.038, 4.093, 12.182], [-2.801, 2.036, 12.237], [-8.541, 2.036, 12.149], [-5.749, 6.105, 12.535], [-11.349, 6.104, 12.528], [-4.062, 3.92, 13.349], [-9.891, 3.758, 13.442], [-4.062, 0.147, 13.35], [-9.891, 0.312, 13.442], [-1.206, 0.093, 13.87], [-7.077, 0.181, 13.856], [-1.206, 3.974, 13.87], [-7.077, 3.889, 13.858], [-2.767, 6.104, 14.791], [-8.64, 6.104, 14.752], [-5.797, 2.035, 15.071], [-0.014, 2.032, 14.976], [-2.967, 0.004, 15.093], [-8.765, -0.008, 15.072], [-2.97, 4.064, 15.093], [-8.769, 4.075, 15.071], [-0.142, 6.101, 14.993], [-5.948, 6.108, 15.066], [-2.784, 2.035, 15.02], [-8.54, 2.037, 15.449], [-4.815, 4.129, 15.894], [-10.553, 4.119, 16.127], [-4.81, 8.086, 15.898], [-10.553, 8.068, 16.125], [-9.567, 12.23, 17.794], [-9.567, 8.144, 17.775], [-10.727, 6.115, 18.028], [-11.886, 12.226, 17.533], [-10.707, 10.179, 18.024], [-11.889, 8.158, 17.528], [-13.04, 6.124, 17.865], [-14.157, 12.218, 17.909], [-13.028, 10.195, 17.874], [-14.156, 8.149, 17.912], [-15.323, 6.115, 17.928], [-16.492, 12.219, 17.714], [-15.326, 10.187, 17.924], [-16.484, 8.147, 17.718], [-17.657, 6.113, 18.027], [-7.251, 12.219, 17.82], [-17.679, 10.179, 18.026], [-7.233, 8.132, 17.764], [-8.381, 6.122, 17.845], [-8.374, 10.177, 17.391], [-8.399, 12.932, 19.885], [-8.402, 8.884, 19.748], [-9.543, 6.838, 19.948], [-10.709, 12.919, 19.944], [-9.536, 10.9, 19.915], [-10.706, 8.852, 19.946], [-11.874, 6.84, 19.929], [-13.001, 12.929, 19.888], [-11.868, 10.91, 19.925], [-13.0, 8.86, 19.891], [-14.174, 6.817, 19.961], [-15.337, 12.92, 19.926], [-14.173, 10.887, 19.961], [-15.338, 8.853, 19.926], [-16.484, 6.828, 19.948], [-17.646, 12.906, 19.936], [-16.488, 10.897, 19.939], [-17.649, 8.838, 19.932], [-7.254, 6.835, 19.956], [-7.26, 10.892, 19.934], [-7.238, 5.487, 21.98], [-7.238, 9.557, 21.98], [-8.394, 7.522, 21.98], [-9.55, 5.487, 21.98], [-8.394, 11.592, 21.98], [-9.55, 9.557, 21.98], [-10.706, 7.522, 21.98], [-11.862, 5.487, 21.98], [-10.706, 11.592, 21.98], [-11.862, 9.557, 21.98], [-13.019, 7.522, 21.98], [-14.175, 5.487, 21.98], [-13.019, 11.592, 21.98], [-14.175, 9.557, 21.98], [-15.331, 7.522, 21.98], [-16.487, 5.487, 21.98], [-15.331, 11.592, 21.98], [-16.487, 9.557, 21.98], [-17.644, 7.522, 21.98], [-17.644, 11.592, 21.98], [-9.55, 12.27, 23.982], [-9.55, 8.201, 23.982], [-10.706, 6.166, 23.982], [-11.862, 12.27, 23.982], [-10.706, 10.235, 23.982], [-11.862, 8.201, 23.982], [-13.019, 6.166, 23.982], [-14.175, 12.27, 23.982], [-13.019, 10.235, 23.982], [-14.175, 8.201, 23.982], [-15.331, 6.166, 23.982], [-16.487, 12.27, 23.982], [-15.331, 10.235, 23.982], [-16.487, 8.201, 23.982], [-17.644, 6.166, 23.982], [-7.238, 12.27, 23.982], [-17.644, 10.235, 23.982], [-7.238, 8.201, 23.982], [-8.394, 6.166, 23.982], [-8.394, 10.235, 23.982]]}, "structure_relaxed_by_DFT": {"cell_angstrom": [[0.0, 8.139, 0.0], [-11.562, 0.0, 0.0], [0.0, 0.0, 29.482]], "elements": ["O", "O", "O", "O", "O", "O", "Sr", "Sr", "Hf", "Hf", "Hf", "Hf", "Sr", "Sr", "O", "O", "O", "O", "O", "O", "O", "O", "O", "O", "O", "O", "Sr", "Sr", "Hf", "Hf", "Hf", "Hf", "Sr", "Sr", "O", "O", "O", "O", "O", "O", "O", "O", "O", "O", "O", "O", "Sr", "Sr", "Hf", "Hf", "Hf", "Hf", "Sr", "Sr", "O", "O", "O", "O", "O", "O", "O", "O", "O", "O", "O", "O", "Sr", "Sr", "Hf", "Hf", "Hf", "Hf", "Sr", "Sr", "O", "O", "O", "O", "O", "O", "Ni", "Ni", "Ni", "Ni", "Ni", "Ni", "Ni", "Ni", "Ni", "Ni", "Ni", "Ni", "Ni", "Ni", "Ni", "Ni", "Ni", "Ni", "Ni", "Ni", "Ni", "Ni", "Ni", "Ni", "Ni", "Ni", "Ni", "Ni", "Ni", "Ni", "Ni", "Ni", "Ni", "Ni", "Ni", "Ni", "Ni", "Ni", "Ni", "Ni", "Ni", "Ni", "Ni", "Ni", "Ni", "Ni", "Ni", "Ni", "Ni", "Ni", "Ni", "Ni", "Ni", "Ni", "Ni", "Ni", "Ni", "Ni", "Ni", "Ni", "Ni", "Ni", "Ni", "Ni", "Ni", "Ni", "Ni", "Ni", "Ni", "Ni", "Ni", "Ni", "Ni", "Ni", "Ni", "Ni", "Ni", "Ni", "Ni", "Ni"], "positions_angstrom": [[-1.899, 8.093, 5.5], [-7.68, 8.093, 5.5], [-1.899, 4.115, 5.5], [-7.68, 4.115, 5.5], [-11.361, 2.034, 6.038], [-5.58, 2.034, 6.038], [-3.05, 6.104, 6.349], [-8.831, 6.104, 6.349], [-6.023, 0.048, 6.476], [-0.242, 0.048, 6.476], [-6.023, 4.021, 6.476], [-0.242, 4.021, 6.476], [-3.032, 2.035, 6.189], [-8.813, 2.035, 6.189], [-5.636, 6.104, 6.472], [-11.417, 6.104, 6.472], [-4.126, 3.899, 7.608], [-9.907, 3.899, 7.608], [-4.126, 0.17, 7.608], [-9.907, 0.17, 7.608], [-1.138, 0.25, 8.194], [-6.919, 0.25, 8.194], [-1.138, 3.819, 8.194], [-6.919, 3.819, 8.194], [-2.735, 6.104, 8.876], [-8.516, 6.104, 8.876], [-5.62, 2.034, 9.342], [-11.401, 2.034, 9.342], [-2.946, 8.123, 9.261], [-8.727, 8.123, 9.261], [-2.946, 4.086, 9.261], [-8.727, 4.086, 9.261], [-0.151, 6.104, 9.324], [-5.932, 6.104, 9.324], [-2.991, 2.035, 9.632], [-8.772, 2.035, 9.632], [-4.524, 4.371, 10.546], [-10.305, 4.371, 10.546], [-4.524, 7.838, 10.546], [-10.305, 7.838, 10.546], [-1.646, 7.851, 10.942], [-7.436, 7.892, 10.935], [-1.647, 4.362, 10.942], [-7.437, 4.321, 10.936], [-0.109, 2.038, 11.868], [-5.848, 2.038, 11.878], [-3.058, 6.108, 12.184], [-8.792, 6.108, 12.134], [-5.809, 8.124, 12.183], [-0.048, 8.118, 12.178], [-5.809, 4.092, 12.183], [-0.049, 4.097, 12.177], [-2.795, 2.038, 12.218], [-8.534, 2.039, 12.144], [-5.753, 6.108, 12.512], [-11.365, 6.107, 12.524], [-4.062, 3.914, 13.305], [-9.898, 3.758, 13.41], [-4.061, 0.162, 13.304], [-9.894, 0.321, 13.403], [-1.207, 0.104, 13.865], [-7.078, 0.186, 13.834], [-1.208, 3.976, 13.866], [-7.078, 3.894, 13.835], [-2.797, 6.109, 14.754], [-8.646, 6.11, 14.728], [-5.811, 2.042, 15.047], [-0.034, 2.042, 14.981], [-3.012, 0.011, 15.048], [-8.792, 0.004, 15.023], [-3.013, 4.069, 15.049], [-8.789, 4.079, 15.024], [-0.18, 6.108, 14.995], [-5.967, 6.112, 15.029], [-2.813, 2.04, 15.006], [-8.558, 2.042, 15.394], [-4.845, 4.14, 15.836], [-10.536, 4.15, 16.107], [-4.844, 8.086, 15.836], [-10.554, 8.068, 16.084], [-9.546, 12.243, 17.817], [-9.548, 8.167, 17.794], [-10.697, 6.141, 18.052], [-11.857, 12.244, 17.581], [-10.673, 10.207, 18.056], [-11.86, 8.179, 17.573], [-13.012, 6.133, 17.936], [-14.132, 12.232, 17.911], [-13.002, 10.203, 17.93], [-14.132, 8.159, 17.913], [-15.306, 6.133, 17.97], [-16.466, 12.236, 17.694], [-15.311, 10.203, 17.964], [-16.463, 8.162, 17.693], [-17.64, 6.131, 18.031], [-7.232, 12.226, 17.894], [-17.657, 10.196, 18.04], [-7.227, 8.158, 17.864], [-8.363, 6.134, 17.916], [-8.356, 10.196, 17.38], [-8.385, 12.919, 19.914], [-8.38, 8.867, 19.822], [-9.528, 6.824, 19.98], [-10.694, 12.914, 19.967], [-9.522, 10.886, 19.954], [-10.687, 8.846, 19.968], [-11.849, 6.828, 19.969], [-12.986, 12.916, 19.92], [-11.849, 10.896, 19.969], [-12.983, 8.847, 19.917], [-14.157, 6.817, 19.999], [-15.316, 12.913, 19.935], [-14.156, 10.886, 19.993], [-15.315, 8.845, 19.931], [-16.466, 6.819, 19.961], [-17.624, 12.906, 19.957], [-16.466, 10.888, 19.959], [-17.626, 8.837, 19.955], [-7.228, 6.826, 20.002], [-7.239, 10.888, 19.965], [-7.223, 5.467, 22.02], [-7.223, 9.537, 22.02], [-8.379, 7.502, 22.02], [-9.536, 5.467, 22.02], [-8.379, 11.572, 22.02], [-9.536, 9.537, 22.02], [-10.692, 7.502, 22.02], [-11.848, 5.467, 22.02], [-10.692, 11.572, 22.02], [-11.848, 9.537, 22.02], [-13.004, 7.502, 22.02], [-14.16, 5.467, 22.02], [-13.004, 11.572, 22.02], [-14.16, 9.537, 22.02], [-15.317, 7.502, 22.02], [-16.473, 5.467, 22.02], [-15.317, 11.572, 22.02], [-16.473, 9.537, 22.02], [-17.629, 7.502, 22.02], [-17.629, 11.572, 22.02], [-9.536, 12.25, 24.021], [-9.536, 8.18, 24.021], [-10.692, 6.146, 24.021], [-11.848, 12.25, 24.021], [-10.692, 10.215, 24.021], [-11.848, 8.18, 24.021], [-13.004, 6.146, 24.021], [-14.16, 12.25, 24.021], [-13.004, 10.215, 24.021], [-14.16, 8.18, 24.021], [-15.317, 6.146, 24.021], [-16.473, 12.25, 24.021], [-15.317, 10.215, 24.021], [-16.473, 8.18, 24.021], [-17.629, 6.146, 24.021], [-7.223, 12.25, 24.021], [-17.629, 10.215, 24.021], [-7.223, 8.18, 24.021], [-8.379, 6.146, 24.021], [-8.379, 10.215, 24.021]]}, "run_times": ["search of a film's placings with PET-MAD (160 atoms): 163 s on 16 vCPUs (AMD EPYC).", "r²SCAN+rVV10 relaxation of a slab (160 atoms): 567 s on 60 vCPUs (Intel Xeon).", "r²SCAN+rVV10 relaxation of a slab, 4 runs (80 atoms): 76 to 2,113 s each on 16 vCPUs (AMD EPYC).", "r²SCAN+rVV10 levels of a slab (160 atoms): 183 s on 60 vCPUs (AMD EPYC)."]}